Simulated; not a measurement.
{"formula": "Ca2Pt2O7", "space_group": "Fd-3m", "property": "magnetic moments under pressure", "method": {"name": "r²SCAN, from cells of slightly less and more volume with the shape and atoms relaxed, at 0 K", "program": "dft", "known_error": "In our tests of r²SCAN on three strongly magnetic metals, the net moment's fall with pressure was within 12% of the measured one in two of them, but three times too small in YFe₂, and in 29 crystals whose d ln m/d ln V was 1 or more, another meta-GGA found no magnetic order in half, and typically differed by a factor of two in the rest."}, "notes": ["The values leave out spin–orbit coupling.", "The remaining notes are on the crystal's structure and ground state.", "Without a U, r²SCAN can turn an insulating oxide or halide with moments into a metal.", "The magnetic orders were compared without spin–orbit coupling, which is strong on Pt, and can change which is lowest.", "r²SCAN can give a metal moments that are too large, or that the real one lacks, and can choose the wrong order."], "caution": "The crystal's structure or ground state is in some doubt; see the notes after the results.", "values": {"log_moment_slope_with_log_volume": 0.2, "hydrostatic_bulk_modulus_GPa": 165}, "structure": {"origin_choice": 2, "cell": {"a": 10.218}, "sites": [["Ca", "16c", 0, 0, 0], ["Pt", "16d", 0.5, 0.5, 0.5], ["O", "8a", 0.125, 0.125, 0.125], ["O", "48f", 0.4213, 0.125, 0.125]], "relaxed_in": "r²SCAN", "starting_structure": "a calculated one from the Alexandria database"}, "ground_state": {"method": "r²SCAN", "program": "dft", "energy_above_hull_meV_per_atom": 39, "magnetic_order": "ferromagnetic"}, "notes_on_the_results": {"notes": ["With 2% less and more volume (steps of 0.02 in ln V), and the shape and atoms relaxed, in the same magnetic order, the pressure changes by +3.45 and −3.16 GPa, which is a bulk modulus of 165 GPa.", "The integral of the spin density's size, which is 0.19 μB per atom, changes by −0.51% when squeezed and by +0.31% when stretched, so d ln m/d ln V is 0.20. The net moment changes by −0.008 and +0.003 μB per formula unit.", "The remaining notes are on the crystal's structure and ground state.", "The Pt ions lie on a symmetry axis and, by a rough count from the net moment, may have their d level partly filled. Uniform strains that split it led to no clearly lower state, but no run started from a Jahn–Teller distortion that alternates from ion to ion. So r²SCAN could have missed a gap that needs such a distortion, or an order of the orbitals or charges."]}, "run_times": {"this_property": ["r²SCAN relaxation in a fixed cell, 3 runs (22 atoms, 7×7×7 k-mesh, spin-polarised): from 12 s (1 step) to 23 s (3 steps) on 16 vCPUs (AMD EPYC), summing to 54 s."]}}